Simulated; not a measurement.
{"formula": "Ho2CuB8O16", "space_group": "Pbam", "property": "electric field gradients and quadrupole couplings", "method": {"name": "r²SCAN+U (U = 3 eV on Cu)", "program": "our DFT code", "known_error": "In our tests on 74 crystals, none a known magnet or with a U, 83 quadrupole couplings lay typically 10% from the measured ones, but small ones can be far off, and in four salts with nearly degenerate d orbitals Fe's Mössbauer splittings were mostly 1.6 to 3 times too large."}, "notes": ["The gradients are for atoms at rest. Vzz is the tensor's principal value of largest size. A coupling is the size of eQVzz/h, for the isotope's tabulated quadrupole moment Q (Stone, IAEA, INDC(NDS)-0833, 2021). A site's number counts its element's sites in the structure's order.", "The gradients are those of the magnetic state, whose order, uneven filling of the orbitals or slight distortion can give a site a gradient or an asymmetry that the structure's symmetry forbids. Where it makes a site's atoms differ, the largest is given. An NQR line leaves out the hyperfine field of that order, which would split it.", "Any hyperfine field from the 4f moments of Ho is left out.", "The remaining notes are on the crystal's structure and ground state.", "Ho is calculated as trivalent, with its 4f electrons held in the core, so their moment and levels are left out. Its PAW file is pslibrary's, regenerated with an added f projector that was set by agreement with VASP.", "In our tests on ten oxides and oxychlorides of divalent Cu, the gap in r²SCAN with a U missed measured ones by 0.4 eV on average, and was from 1.0 too narrow to 0.4 too wide.", "r²SCAN+U can choose the wrong magnetic order, or give one to a crystal that really has none."], "caution": "Some of these results are doubtful; see the notes after them.", "structure": {"cell": {"a": 6.115, "b": 8.435, "c": 10.181}, "sites": [["Ho", "4e", 0, 0, 0.318], ["Cu", "2a", 0, 0, 0], ["B", "4f", 0, 0.5, 0.3062], ["B", "4h", 0.116, 0.3165, 0.5], ["B", "8i", 0.1199, 0.6933, 0.1229], ["O", "4g", 0.1505, 0.6262, 0], ["O", "4h", 0.066, 0.1615, 0.5], ["O", "8i", 0.0647, 0.8455, 0.14], ["O", "8i", 0.1493, 0.4001, 0.3839], ["O", "8i", 0.1544, 0.5942, 0.2299]], "relaxed_in": "r²SCAN+U (U = 3 eV on Cu)", "starting_structure": "a measured one from the Crystallography Open Database"}, "values": {"sites": {"Ho": {"Vzz_1e21_V_per_m2": null}, "Cu": {"Vzz_1e21_V_per_m2": -18.4, "asymmetry": 0.09, "Vzz_axis": "at 89° to its shortest bond (to O)", "isotope": "63Cu", "quadrupole_coupling_size_MHz": 98.0, "highest_NQR_line_MHz": 49.0}, "B1": {"Vzz_1e21_V_per_m2": 0.186, "asymmetry": 0.45, "isotope": "11B", "quadrupole_coupling_size_MHz": 0.182, "highest_NQR_line_MHz": 0.094}, "B2": {"Vzz_1e21_V_per_m2": 2.9, "asymmetry": 0.3, "isotope": "11B", "quadrupole_coupling_size_MHz": 2.85, "highest_NQR_line_MHz": 1.44}, "B3": {"Vzz_1e21_V_per_m2": 2.71, "asymmetry": 0.22, "isotope": "11B", "quadrupole_coupling_size_MHz": 2.66, "highest_NQR_line_MHz": 1.34}, "O1": {"Vzz_1e21_V_per_m2": 8.75, "asymmetry": 0.64, "isotope": "17O", "quadrupole_coupling_size_MHz": 5.42, "highest_NQR_line_MHz": 1.52}, "O2": {"Vzz_1e21_V_per_m2": -5.14, "asymmetry": 0.85, "isotope": "17O", "quadrupole_coupling_size_MHz": 3.18, "highest_NQR_line_MHz": 0.862}, "O3": {"Vzz_1e21_V_per_m2": 5.43, "asymmetry": 0.35, "isotope": "17O", "quadrupole_coupling_size_MHz": 3.36, "highest_NQR_line_MHz": 0.986}, "O4": {"Vzz_1e21_V_per_m2": -10.2, "asymmetry": 0.86, "isotope": "17O", "quadrupole_coupling_size_MHz": 6.31, "highest_NQR_line_MHz": 1.71}, "O5": {"Vzz_1e21_V_per_m2": -10.3, "asymmetry": 0.89, "isotope": "17O", "quadrupole_coupling_size_MHz": 6.38, "highest_NQR_line_MHz": 1.72}}}, "ground_state": {"method": "r²SCAN+U", "program": "our DFT code", "energy_above_hull_meV_per_atom": 22, "magnetic_order_without_4f_moments": "ferromagnetic", "kind_of_order_is_decided_in_this_method": false}, "notes_on_the_results": {"notes": ["In 10²¹ V/m², Vzz comes out as −18.5 (asymmetry 0.56) at Ho. That isn't given as a value, since the 4f electrons are frozen as a round shell, which leaves out their own gradient.", "Among the atoms of Cu, Vzz lies along 2 different directions.", "By Löwdin's projections, Cu's d orbitals hold 9.25 electrons, and dxy + dx²−y² − (dxz + dyz)/2 − dz² is −0.69, with z along the axis of Vzz. These counts move charge from anions to cations, so they compare only between sites with like neighbours, and to about 0.03 electron. A positive imbalance makes Vzz more positive, but uneven p orbitals, which aren't counted, often outweigh it.", "Where the asymmetry is near 1, Vzz's sign and axis say little.", "The remaining notes are on the crystal's structure and ground state.", "The magnetic order is undecided, since the lowest states are too close to rank with confidence.", "The electrons with a U may settle in several states, and this is the lowest that a search found in this cell."]}, "run_times": {"this_property": ["Our DFT code, r²SCAN+U single point with electric field gradients (54 atoms, 72 k-points, spin-polarised): 1.8 min on 16 vCPUs (Intel Xeon).", "Our DFT code, r²SCAN+U single point (54 atoms, 72 k-points, spin-polarised): 1.9 min on 16 vCPUs (Intel Xeon).", "Together these used 59 vCPU-minutes."]}}